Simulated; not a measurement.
{"formula": "CsCdP", "space_group": "P4/nmm", "property": "relaxed structure and formation energy", "method": {"name": "r²SCAN+rVV10", "program": "dft"}, "notes": ["A learned potential took the relaxation's first steps, and DFT finished it. No distortion of lower symmetry was looked for, except any that an order of spins or orbitals brings, so the crystal may be unstable against one.", "The hull is built from a list of measured and predicted phases of these elements, in the same method. Most of those were relaxed by a learned potential and then loosely by DFT, which in a few left the potential's cell as it was.", "The formation energy is relative to bcc Cs, hcp Cd and black P (measured enthalpies usually start from red P or else from white P, which lies higher).", "Our list of phases has no other structure of this formula, so none was compared."], "caution": "Some of these results are doubtful; see the notes after them.", "structure": {"origin_choice": 2, "cell": {"a": 4.526, "c": 8.504}, "sites": [["Cs", "2c", 0.25, 0.25, 0.3557], ["Cd", "2a", 0.75, 0.25, 0], ["P", "2c", 0.25, 0.25, 0.8216]], "relaxed_in": "r²SCAN+rVV10", "before_relaxation": {"source": "a calculated one, made by putting other elements into a structure from the Materials Project or the Crystallography Open Database and relaxing it with the learned potential PET-OMat", "space_group": "P4/nmm", "origin_choice": 2, "cell": {"a": 4.601, "c": 8.853}, "sites": [["Cs", "2c", 0.25, 0.25, 0.3414], ["Cd", "2a", 0.75, 0.25, 0], ["P", "2c", 0.25, 0.25, 0.8266]]}}, "values": {"formation_energy_eV_per_atom": -0.492, "energy_above_hull_meV_per_atom": 0, "cohesive_energy_eV_per_atom": 2.38, "band_gap_eV": 0.64, "gap_is_direct": false, "least_direct_gap_eV": 0.71, "density_g_per_cm3": 5.27, "volume_Å3_per_atom": 29.04, "magnetic_order": "none", "dimensions_of_bonding": 3, "is_polar": false, "nearest_neighbours_Å": {"Cd–P": 2.72, "Cs–P": 3.54}, "neighbours": {"Cs": "5 P (4 at 3.54 and 1 at 3.96 Å) and 4 Cd at 3.78 Å [1 more P at 4.54 Å]", "Cd": "4 P at 2.72 Å and 4 Cd at 3.20 Å [CdP₄ tetrahedron]", "P": "4 Cd at 2.72 Å and 5 Cs (4 at 3.54 and 1 at 3.96 Å)"}, "lowest_mixture_of_other_formulas": [{"formula": "Cs2P3", "space_group": "Fmmm", "share_of_atoms": 0.446, "formation_energy_eV_per_atom": -0.621, "structure_is_from": "the Materials Project"}, {"formula": "CsCd13", "space_group": "Fm-3c", "share_of_atoms": 0.323, "formation_energy_eV_per_atom": -0.088, "structure_is_from": "the Materials Project"}, {"formula": "Cs4CdP2", "space_group": "R-3m", "share_of_atoms": 0.231, "formation_energy_eV_per_atom": -0.472, "structure_is_by_analogy": true}], "energy_above_that_mixture_meV_per_atom": -77}, "notes_on_the_results": {"notes": ["With a gap as narrow as this crystal's, r²SCAN+rVV10 can put the wrong valley lowest, as it does in Ge.", "Through its 4 P, Cd shares edges with 4 Cd, and corners with 4 Cd (Cd–P–Cd 112°). That count leaves out Cs.", "The crystal's strongest bonds, judged by their lengths, formed layers before its relaxation, and now form a three-dimensional network. A bond that joins them, Cs–P, has shortened from 4.30 to 3.96 Å.", "The relaxed crystal is itself among the listed phases, one from OQMD.", "No moments survive from a start with parallel spins.", "The band gap is indirect, from Z to Γ. The least direct gap lies at Γ.", "At its size, the gap in r²SCAN+rVV10 is typically 20 to 40% too narrow, by our tests, and can be under half the real one."], "on_the_method": {"known_error": "On compounds with a large volume per atom in our tests, it missed measured formation enthalpies by 0.06 eV per atom and volumes by 1.7% on average. Its competing phases and elements may have used any of our builds. Put on one zero, their energies agreed within 0.13 meV per atom in nine of ten, but about one magnetic run in fifty ended in another state."}}, "run_times": {"relaxation_and_ground_state": ["The learned potential PET-MAD, first guess at the structure, which DFT may not use (6 atoms): 14 s on 4 vCPUs (AMD EPYC).", "r²SCAN+rVV10 single point, 3 runs (6 atoms): from 6 s (75 k-points, spin-polarised) to 16 s (256 k-points) on 4 vCPUs (Intel Xeon), summing to 30 s.", "r²SCAN+rVV10 relaxation (6 atoms, 100 k-points, 6 steps): 8 s on 4 vCPUs (Intel Xeon Platinum 8488C).", "r²SCAN+rVV10 single point with band energies, 2 runs (6 atoms, 128 k-points): 9 s (bands at 6 k-points) and 12 s (bands at 92 k-points) on 4 vCPUs (Intel Xeon 6975P-C).", "Together these used 4.9 vCPU-minutes."]}}